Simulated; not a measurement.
{"formula": "Zr5Si4", "space_group": "P4_12_12", "property": "surface energy and work function", "of": {"face": "(0 0 1)", "terminations": ["half a plane of Zr, with Zr at 0.47 Å and Si at 0.80 Å beneath it as cut", "half a plane of Zr, with Zr at 0.47 Å and Si at 0.80 Å beneath it as cut"]}, "method": {"name": "r²SCAN on a slab", "program": "dft", "known_error": "In our r²SCAN tests, work functions were 0.2 eV too low on average and up to 0.7 (37 faces of 16 crystals), and five elements' mean surface energies within 21% of measurement; compounds' are untested."}, "notes": ["The surface stress is rough: in our test on one face of a metal, it went from 0.8 to 1.9 N/m with the mesh and the thickness.", "The cut leaves half of one plane on each side, and a face that ends in a whole plane can have very different values.", "The cut breaks 25.5 Zr–Si (2.72 to 3.16 Å), 25.5 Zr–Zr (3.07 to 3.66 Å) and 3.9 Si–Si (2.49 Å) bonds per nm², for the two new faces together.", "The slab's two sides end in the same planes, but their atoms may lie differently, so its energy and stress are their means, and any pair of numbers has one for each.", "The slab is bare and stoichiometric. A learned potential (PET-OMat) chose its cut and starting positions, from which r²SCAN relaxed it, with its middle held. A reconstruction may have been missed, and no other thickness was tried."], "structure": {"cell": {"a": 7.14, "c": 13.063}, "sites": [["Zr", "4a", 0.1758, 0.1758, 0], ["Zr", "8b", 0.0009, 0.6485, 0.714], ["Zr", "8b", 0.0012, 0.855, 0.1233], ["Si", "8b", 0.052, 0.3, 0.8116], ["Si", "8b", 0.1479, 0.7951, 0.9279]], "relaxed_in": "r²SCAN", "starting_structure": "a calculated one from the Materials Project", "slab": {"atoms": 72, "thickness_A": 13.1, "surface_cell": {"a": 7.14, "b": 14.28, "gamma": 90.0}}}, "values": {"mean_surface_energy_J_per_m2": 2.02, "work_function_eV": [3.63, 3.63], "mean_tensile_surface_stress_averaged_over_directions_N_per_m": 1.6, "outer_atoms_move_out_from_slab_middle_A": [{"Zr": -0.09}, {"Zr": -0.1}]}, "ground_state": {"method": "r²SCAN", "program": "dft", "energy_above_hull_meV_per_atom": 0, "magnetic_order": "none"}, "notes_on_the_results": {"notes": ["Another cut of this face gives 2.03 J/m², as the mean of its two sides."]}, "run_times": {"this_property": ["The learned potential PET-OMat, first guess at the structure, which DFT may not use (36 atoms): 9 s on 4 vCPUs (Intel Xeon).", "The learned potential PET-OMat, screening and relaxations of candidate slabs, 5 runs: from 57 s (at most 112 atoms, 1 face) to 4.0 min (at most 200 atoms, 5 faces) on 16 vCPUs (AMD EPYC), summing to 11 min.", "r²SCAN relaxation in a fixed cell (72 atoms, 18 k-points, cell with vacuum, 5 steps): 7 s on one H100 GPU.", "r²SCAN relaxation in a fixed cell, 3 runs (cell with vacuum, 5 steps): from 65 s (36 atoms, 36 k-points) to 2.3 min (72 atoms, 18 k-points) on 16 vCPUs (AMD EPYC), summing to 5.3 min.", "r²SCAN single point, 5 runs: from 61 s (36 atoms, 64 k-points, cell with vacuum) to 2.6 min (72 atoms, 32 k-points, cell with vacuum) on 16 vCPUs (AMD EPYC), summing to 10 min.", "r²SCAN single point, 3 runs (36 atoms): from 2.6 min (320 k-points) to 6.7 min (352 k-points) on 4 vCPUs, summing to 13 min.", "Together these used 7.9 vCPU-hours and 7 s of an H100.", "These runs were for 4 cuts of its faces together."]}}